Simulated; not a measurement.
{"material": "amorphous SiO₂/largely crystalline HfO₂ with an oxide layer of 50% Dy and 50% Zr, at 10.9×10¹⁴ cations/cm²", "family": "thinner and thicker dipole layers between amorphous silica and largely crystalline hafnia", "design": {"dopant": "Dy", "codopant": "Zr", "share": 50, "cations": 12}, "added_cations_1e14_per_cm2": {"Dy": 5.44, "Zr": 5.44}, "method": "Learned potentials made this structure. NEP89 quenched the two films, and PET-MAD relaxed them, and then, with every mass set to 25 u, melted the middle of the stack at 5000 K, held it at 3200 K for 4.5 ps, cooled it to 1400 K in 9 ps and then to 100 K, and relaxed it. r²SCAN in our DFT code at 500 eV (PAW, Γ point, dipole correction) then relaxed it for up to 12 steps, towards 0.12 eV/Å. Atoms tagged 0 stayed where the potentials put them, and those tagged 2 moved as one body. The undoped stacks' and crystalline oxides' values were calculated beforehand in our DFT code, with the same PAW files. A threshold shift is the vacuum step of a blank, which is the same stack with a layer of HfO₂, less this stack's. The learned potential is poor for open 4f shells, so it melted Y in place of Dy, and only the DFT relaxation tells the two apart. There Dy is trivalent, with its 4f electrons held in the core, so their levels are left out of the gap. The blank's layer has as many cations as this one. What HSE06 adds to the blank is taken from a blank with eight. No cell was tested for whether bonds still join the silica to the hafnia.", "check_against_measurements": "At this dose the method failed its check. With La, Al and Y, mean shifts from the blank were 0.37 V off, where predicting no shift gives 0.29, though the three came out in the measured order. From the stack with no layer, which wasn't the check's zero, they were 0.20 V off. The measured values were interpolated or scaled from other doses, and the other elements and quantities are unchecked at this one. Measured with Dy alone, in other stacks: about −0.25 V from a 1 nm cap, of which an unknown share reached the interface (Van Elshocht et al., Journal of Vacuum Science and Technology B 27, 209, 2009). No measured shift was compared for Zr.", "limits": "There is no silicon channel, gate metal or fixed charge, and the layer was put at the interface by hand. The potentials have no explicit long-range electrostatics. PET-MAD's energies favour large dipoles more than r²SCAN's do, so it probably exaggerates differences between layers. The slab's free faces can set its gap. The melt's height is fixed by an assumed volume for each oxide, which the added thickness mostly repeats.", "note": "This is one small glass. Its step scatters from glass to glass by 0.6 to 1.2 V, depending on the layer, so only the mean of many is a prediction. A state's shares are as our DFT code divides it among the atoms, and another division would give other shares.", "caution": "Some of these results are doubtful; see the notes after them.", "zero_of_the_shifts": "The blank only adds HfO₂ to HfO₂, which should shift nothing, yet its vacuum step lies 0.41 ± 0.05 V from that of the stack with no layer, for an unknown cause. So the zero of these shifts is unsure by about that much, and those from the blank were mostly more negative than the measured ones. This layer's mean shift is negative from the blank and positive from the stack with no layer, so the calculation doesn't show which way it moves a threshold.", "threshold_shift_of_all_cells_V": {"mean": -0.297, "standard_error": 0.068, "cells": 128, "mean_from_the_stack_with_no_layer": 0.113}, "r2SCAN": {"vacuum_step_hafnia_less_silica_eV": -1.01, "slab_gap_eV": 3.867, "highest_filled_state_shares": {"Si": 0.01, "O": 0.92, "Hf": 0.01, "Dy": 0.01, "Zr": 0.06}, "lowest_empty_state_shares": {"Si": 0.0, "O": 0.39, "Hf": 0.6, "Dy": 0.0, "Zr": 0.01}, "threshold_shift_V": -0.903, "largest_force_left_eV_per_angstrom": 0.405, "dopants": {"Dy": {"effective_coordination_number": 5.98, "oxygen_bond_angstrom": 2.293, "share_of_its_oxygens_on_Si": 0.28, "share_of_its_oxygens_on_Hf": 0.69}, "Zr": {"effective_coordination_number": 4.74, "oxygen_bond_angstrom": 2.067, "share_of_its_oxygens_on_Si": 0.21, "share_of_its_oxygens_on_Hf": 0.5}}, "Si_O_Si_bridges": 42, "oxygens_on_one_Si": 11, "O_O_bonds": 0}, "structure_from_the_learned_potentials": {"cell_angstrom": [10.5, 10.5, 31.0], "elements": "Si O Si O O O O O O Si O O O O Si Si O Si O Si O O O O Si O Si Si O O Si O O Si Si Si O O O Si O Si O O O Si Si Si Si O O O O O O O O O O O Si Si O O Si O O Si O O O O O O O Hf Hf O O Hf O O O Hf O O Hf O Hf O O Hf O Hf O O Hf Hf O O Hf O O Hf O O O O Hf Hf Hf O O O O O Hf O Hf O O O O O O O O Hf Hf O O O Hf Hf Hf O O O O O O Hf Hf O O Dy Dy O O Zr Dy O O O Zr Dy O Zr O O O Dy Zr O O O Zr O O O Dy O O O O O Zr", "tags": "000101000011010100011110011110011111011001010010000110010001110111100011112121111121212121212111112212112121222211122122222112111221221212221222111111111111111111111111111111111", "positions_angstrom": [[9.522, 5.212, 6.678], [1.116, 10.161, 7.889], [8.882, 2.516, 6.671], [2.201, 9.476, 12.247], [2.77, 6.05, 5.846], [8.328, 3.373, 12.537], [8.828, 3.955, 5.894], [6.67, 3.954, 9.244], [2.35, 8.626, 5.964], [1.227, 9.735, 6.299], [0.262, 8.177, 13.417], [9.908, 5.727, 12.359], [7.623, 1.512, 6.404], [4.61, 8.253, 10.383], [9.323, 7.994, 6.618], [3.399, 4.406, 9.419], [2.025, 3.406, 5.583], [4.542, 7.228, 9.129], [2.175, 1.933, 7.634], [2.943, 0.156, 11.431], [8.533, 1.12, 10.872], [0.779, 1.8, 9.798], [1.569, 3.635, 14.303], [5.944, 7.46, 8.31], [6.15, 8.318, 6.93], [6.476, 2.187, 15.513], [9.951, 6.764, 13.635], [10.484, 8.202, 9.56], [2.75, 0.171, 9.798], [8.635, 5.38, 8.046], [1.447, 2.0, 6.177], [6.841, 9.615, 10.676], [6.266, 2.281, 11.2], [8.392, 9.124, 17.12], [9.549, 4.247, 11.856], [1.452, 2.702, 11.005], [1.71, 0.561, 5.456], [4.283, 3.078, 9.689], [4.561, 10.468, 11.85], [3.375, 7.465, 6.414], [9.518, 6.581, 5.836], [7.674, 1.962, 11.988], [7.717, 8.217, 6.51], [4.262, 5.744, 9.756], [3.365, 7.484, 8.039], [2.111, 4.739, 6.559], [1.779, 8.796, 13.705], [8.258, 4.146, 9.021], [6.875, 0.624, 7.57], [3.033, 4.495, 7.855], [9.944, 7.774, 8.124], [7.337, 1.09, 13.285], [2.401, 1.657, 11.859], [5.924, 9.937, 7.022], [8.842, 2.826, 8.269], [9.472, 9.241, 10.248], [4.935, 7.755, 5.959], [0.576, 4.932, 7.058], [10.242, 9.147, 5.93], [1.176, 7.554, 10.227], [8.202, 10.242, 10.057], [5.814, 2.666, 9.692], [5.98, 1.523, 8.563], [8.415, 6.758, 14.177], [5.496, 9.088, 11.464], [9.068, 4.438, 10.343], [9.36, 3.342, 16.741], [1.67, 0.915, 8.786], [10.326, 1.927, 6.299], [8.086, 10.448, 8.416], [2.142, 4.046, 10.383], [2.689, 7.609, 14.417], [6.115, 0.777, 19.816], [9.05, 3.696, 20.852], [1.353, 4.707, 25.54], [4.216, 10.326, 20.161], [8.358, 6.152, 24.009], [6.629, 3.551, 19.813], [8.25, 1.266, 21.736], [9.876, 8.288, 21.484], [6.82, 5.209, 15.905], [1.451, 1.157, 21.99], [6.601, 2.317, 23.534], [10.368, 5.197, 20.983], [1.346, 2.264, 25.477], [5.208, 10.268, 15.713], [3.102, 3.56, 25.116], [4.994, 8.711, 21.219], [6.603, 3.567, 25.12], [9.657, 9.63, 18.019], [4.856, 9.958, 25.536], [2.939, 2.587, 21.386], [10.1, 7.559, 23.519], [6.606, 7.449, 21.37], [4.816, 3.554, 21.593], [4.856, 2.295, 17.592], [10.223, 1.973, 21.362], [5.899, 0.693, 17.482], [6.606, 10.286, 23.723], [8.359, 9.964, 25.534], [6.343, 2.216, 21.316], [3.106, 5.031, 23.724], [10.422, 7.218, 19.931], [3.214, 7.51, 21.392], [10.103, 10.286, 23.712], [3.235, 6.464, 19.666], [3.101, 2.31, 23.528], [1.627, 5.629, 17.025], [4.856, 0.901, 24.014], [10.106, 8.813, 25.102], [1.354, 0.898, 24.001], [10.095, 2.313, 23.522], [4.338, 9.982, 18.203], [1.1, 3.617, 21.498], [8.556, 6.414, 21.835], [8.354, 2.271, 25.486], [4.856, 6.149, 24.013], [3.175, 3.857, 19.738], [3.108, 8.812, 25.106], [6.616, 7.565, 23.528], [3.11, 7.558, 23.524], [3.108, 10.282, 23.716], [4.85, 4.71, 25.544], [10.283, 10.079, 20.719], [6.22, 6.583, 19.631], [1.356, 7.516, 25.472], [4.658, 1.06, 21.864], [4.898, 4.859, 19.962], [5.076, 3.766, 16.211], [8.366, 7.521, 25.484], [6.605, 5.037, 23.73], [2.51, 9.093, 20.441], [8.354, 0.905, 24.008], [1.355, 6.144, 24.005], [6.53, 6.504, 17.607], [4.849, 2.267, 25.49], [8.0, 8.852, 21.073], [4.861, 7.517, 25.482], [8.355, 4.715, 25.541], [10.105, 5.031, 23.72], [4.876, 6.209, 21.836], [6.611, 8.814, 25.112], [10.102, 3.561, 25.112], [1.357, 9.958, 25.527], [4.391, 5.166, 14.713], [6.041, 6.728, 14.376], [1.141, 10.371, 18.782], [10.312, 1.51, 14.784], [0.294, 5.996, 14.801], [1.518, 6.758, 18.61], [1.831, 3.293, 18.148], [8.194, 10.193, 15.911], [1.604, 1.362, 17.064], [7.799, 1.617, 17.897], [1.83, 1.783, 15.092], [3.54, 8.88, 16.277], [5.339, 7.509, 16.3], [8.639, 1.663, 15.715], [5.136, 4.997, 17.877], [8.176, 5.273, 18.185], [1.864, 8.484, 17.71], [9.07, 5.475, 16.104], [5.453, 0.904, 14.152], [2.787, 1.278, 19.803], [8.332, 7.527, 16.839], [10.181, 1.873, 19.329], [2.326, 5.22, 15.088], [5.777, 8.34, 12.84], [7.098, 9.364, 18.12], [2.07, 10.051, 14.76], [8.316, 0.045, 19.624], [0.377, 4.822, 19.123], [0.284, 3.229, 11.942], [1.355, 6.506, 21.912], [3.022, 3.647, 16.349], [3.893, 1.947, 14.388], [8.563, 3.424, 18.75]]}, "structure_after_r2SCAN": {"cell_angstrom": [10.5, 10.5, 31.0], "elements": "Si O Si O O O O O O Si O O O O Si Si O Si O Si O O O O Si O Si Si O O Si O O Si Si Si O O O Si O Si O O O Si Si Si Si O O O O O O O O O O O Si Si O O Si O O Si O O O O O O O Hf Hf O O Hf O O O Hf O O Hf O Hf O O Hf O Hf O O Hf Hf O O Hf O O Hf O O O O Hf Hf Hf O O O O O Hf O Hf O O O O O O O O Hf Hf O O O Hf Hf Hf O O O O O O Hf Hf O O Dy Dy O O Zr Dy O O O Zr Dy O Zr O O O Dy Zr O O O Zr O O O Dy O O O O O Zr", "tags": "000101000011010100011110011110011111011001010010000110010001110111100011112121111121212121212111112212112121222211122122222112111221221212221222111111111111111111111111111111111", "positions_angstrom": [[9.522, 5.212, 6.678], [1.116, 10.161, 7.889], [8.882, 2.516, 6.671], [2.11, 9.536, 12.169], [2.77, 6.05, 5.846], [8.274, 3.389, 12.546], [8.828, 3.955, 5.894], [6.67, 3.954, 9.244], [2.35, 8.626, 5.964], [1.227, 9.735, 6.299], [0.074, 8.205, 13.249], [9.936, 5.683, 12.397], [7.623, 1.512, 6.404], [4.591, 8.259, 10.377], [9.323, 7.994, 6.618], [3.384, 4.415, 9.417], [2.025, 3.406, 5.583], [4.542, 7.228, 9.129], [2.175, 1.933, 7.634], [2.878, 0.21, 11.39], [8.493, 1.115, 10.909], [0.713, 1.798, 9.722], [1.184, 3.69, 14.15], [5.944, 7.46, 8.31], [6.15, 8.318, 6.93], [6.014, 2.212, 15.356], [9.788, 6.808, 13.589], [10.45, 8.182, 9.58], [2.754, 0.182, 9.758], [8.635, 5.38, 8.046], [1.447, 2.0, 6.177], [6.802, 9.64, 10.643], [6.233, 2.278, 11.195], [8.032, 9.164, 16.888], [9.502, 4.246, 11.862], [1.372, 2.725, 10.91], [1.71, 0.561, 5.456], [4.27, 3.093, 9.69], [4.5, 10.545, 11.747], [3.375, 7.465, 6.414], [9.518, 6.581, 5.836], [7.624, 1.976, 12.005], [7.717, 8.217, 6.51], [4.255, 5.749, 9.765], [3.365, 7.484, 8.039], [2.111, 4.739, 6.559], [1.587, 8.804, 13.571], [8.258, 4.146, 9.021], [6.875, 0.624, 7.57], [3.033, 4.495, 7.855], [9.944, 7.774, 8.124], [7.26, 1.184, 13.35], [2.328, 1.707, 11.745], [5.924, 9.937, 7.022], [8.842, 2.826, 8.269], [9.439, 9.233, 10.256], [4.935, 7.755, 5.959], [0.576, 4.932, 7.058], [10.242, 9.147, 5.93], [1.137, 7.526, 10.248], [8.187, 10.251, 10.06], [5.8, 2.673, 9.683], [5.98, 1.523, 8.563], [8.213, 6.742, 13.976], [5.439, 9.171, 11.417], [9.005, 4.494, 10.361], [8.856, 3.331, 16.395], [1.67, 0.915, 8.786], [10.326, 1.927, 6.299], [8.086, 10.448, 8.416], [2.086, 4.073, 10.332], [2.511, 7.589, 14.199], [5.77, 0.824, 19.614], [8.8, 3.81, 20.513], [1.011, 4.824, 25.33], [3.851, 10.422, 19.989], [8.017, 6.269, 23.8], [6.349, 3.568, 19.621], [7.929, 1.371, 21.536], [9.585, 8.262, 21.213], [6.531, 5.26, 15.717], [1.112, 1.268, 21.763], [6.26, 2.433, 23.324], [10.146, 5.247, 20.574], [1.005, 2.38, 25.268], [4.879, 10.264, 15.593], [2.76, 3.676, 24.907], [4.661, 8.818, 21.014], [6.261, 3.683, 24.911], [9.301, 9.678, 17.772], [4.514, 10.074, 25.327], [2.636, 2.708, 21.218], [9.758, 7.676, 23.31], [6.306, 7.578, 21.191], [4.58, 3.638, 21.467], [4.408, 2.395, 17.485], [9.886, 2.099, 21.142], [5.497, 0.778, 17.334], [6.264, 10.403, 23.514], [8.017, 10.081, 25.325], [6.027, 2.256, 21.113], [2.764, 5.147, 23.515], [10.124, 7.203, 19.624], [2.892, 7.63, 21.179], [9.761, 10.402, 23.503], [2.992, 6.629, 19.462], [2.759, 2.426, 23.319], [1.998, 5.745, 16.789], [4.515, 1.017, 23.805], [9.764, 8.93, 24.893], [1.012, 1.014, 23.792], [9.753, 2.43, 23.313], [3.941, 10.061, 18.038], [0.794, 3.725, 21.275], [8.2, 6.521, 21.63], [8.013, 2.388, 25.276], [4.515, 6.265, 23.804], [2.939, 4.058, 19.7], [2.766, 8.928, 24.897], [6.275, 7.681, 23.318], [2.768, 7.674, 23.314], [2.766, 10.399, 23.506], [4.508, 4.826, 25.335], [9.978, 10.053, 20.48], [5.964, 6.662, 19.468], [1.014, 7.633, 25.263], [4.297, 1.158, 21.661], [4.695, 4.943, 19.862], [4.872, 3.851, 16.029], [8.024, 7.637, 25.275], [6.264, 5.153, 23.521], [2.174, 9.231, 20.276], [8.012, 1.021, 23.798], [1.014, 6.26, 23.796], [6.257, 6.554, 17.468], [4.507, 2.383, 25.281], [7.691, 8.932, 20.839], [4.52, 7.634, 25.273], [8.014, 4.831, 25.332], [9.763, 5.147, 23.511], [4.552, 6.315, 21.644], [6.27, 8.931, 24.903], [9.76, 3.677, 24.903], [1.015, 10.074, 25.318], [4.209, 5.174, 14.457], [5.771, 6.785, 14.252], [0.786, 10.414, 18.574], [10.045, 1.45, 14.586], [0.084, 6.155, 14.862], [1.334, 6.747, 18.334], [2.102, 3.222, 17.904], [7.858, 10.168, 15.629], [1.329, 1.42, 16.882], [7.393, 1.628, 17.648], [1.544, 1.812, 14.907], [3.224, 8.86, 16.152], [5.035, 7.51, 16.154], [8.296, 1.62, 15.341], [4.872, 5.028, 17.731], [7.91, 5.288, 17.99], [1.524, 8.547, 17.543], [8.739, 5.479, 15.923], [5.188, 0.805, 13.994], [2.474, 1.468, 19.566], [7.976, 7.559, 16.622], [9.687, 1.812, 19.134], [2.134, 5.258, 14.817], [5.665, 8.557, 12.861], [6.739, 9.423, 17.884], [1.774, 9.991, 14.686], [8.004, 0.088, 19.403], [0.326, 4.826, 18.744], [0.18, 3.176, 11.835], [0.982, 6.645, 21.678], [2.853, 3.527, 15.889], [3.509, 1.631, 14.048], [8.232, 3.362, 18.443]]}, "notes_on_the_results": {"known_limit": "Where our DFT code holds a lanthanide's 4f shell in the core, it uses pslibrary's PAW files with an added f projector. That projector was set by agreement with VASP, so a repeat in VASP isn't wholly independent. "}, "run_times": ["melt and quench of 2 cells with the learned potential PET-MAD, 64 runs (177 atoms): 2,281 to 5,021 s each on 4 vCPUs (AMD EPYC, Intel Xeon).", "r²SCAN relaxation in our DFT code, 128 runs (177 atoms): 111 to 1,542 s each on 16 vCPUs (AMD EPYC, Intel Xeon).", "HSE06 single point in our DFT code, 4 runs (177 atoms): 526 to 774 s each on 16 vCPUs (AMD EPYC)."]}